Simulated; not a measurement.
{"film": "amorphous In–Ga–Zn oxide (In:Ga:Zn = 2:3:1)", "defect": "one H in an oxygen vacancy", "method": "Plane-wave PAW DFT in VASP 6.6.1, with the potentials In_d, Ga_d_GW, Zn, O and H, at 450 eV, in a periodic amorphous cell of about 72 metal atoms, made self-consistent at the one k-point (¼, ¼, ¼). Each run begins with a rough one in PBEsol, which in a charged cell gives a BRMIX warning, as it starts from neutral atoms. Every run is a single point at a structure that r²SCAN relaxed in our DFT code, in a cell that a learned potential had quenched. A defect's structure is a minimum from a search about one site. It needn't be the lowest there, nor its charge the stable one. The cell has one defect for about 100 O, and a uniform background cancels any charge. Its O are matched to the perfect film's by the least movement, which also names any vacant site, and a distance from the defect is from the nearest of that site and its H. r²SCAN and LAK are meta-GGAs, and HSE06 is a screened hybrid. A shift is a core electron's binding energy, as XPS sees it, less its element's mean in the perfect cell. An initial-state shift has no hole, and is that of the depth of r²SCAN's 1s level, for the metals too. A shift with the hole comes from the cost in total energy of taking an electron from one atom's O 1s, In 3d, Ga 2p or Zn 2p shell and out of the cell, while the valence electrons relax, without spin, and the atoms and the other core electrons are held. That cost less the 1s level's depth is set against its mean over eight O, or two atoms of that metal, drawn at random from the perfect cell, and the difference is added to the initial-state shift. A defect's cell is aligned with the perfect one on the levels of the half of the atoms that lie furthest from the defect. The atoms described are any hydroxyl's O, the nearest metal to any H on metal and, where electrons are trapped, the nearby metal or pair of metals whose spheres gain most s electrons in r²SCAN. Beside an H, those must also match the metals that hold the electrons in our DFT code. If that leaves no O or no metal, the most changed one is added, which is that within 4 Å whose 1s level the defect moves most, up or down. In, Ga and Zn count as bonded to O within 2.65, 2.35 and 2.5 Å, and to H within 2.45, 2.2 and 2.25, and H to O within 1.3.", "film's_making": "The film is modelled by 8 cubic, periodic and stoichiometric cells of 174 atoms, with no surface and no hydrogen of their own. A learned potential cooled each from a melt, at 10 K/ps from 1,900 to 700 K, at no pressure. r²SCAN relaxed the cells to zero pressure, though a cube keeps a shear stress of about 1 GPa, and aged them: it put a vacancy (neutral, and +2) or a proton at each O, or a hydride beside each metal atom, relaxed, undid that and relaxed again, and kept any form that was over 0.04 eV lower with no O–O or metal–metal bond. A wider search can still find lower ones. A sputtered or ALD film isn't made so, and its structure may differ.", "known_errors": "An initial-state shift can have the wrong sign beside a defect: in our first 450 or so defects, r²SCAN's hole added 0.4 to 1.0 eV at a hydroxyl, and took 0.3 to 1.0 eV from a metal with trapped electrons, 0.2 ± 0.1 from a hydride's metal and 0.1 ± 0.2 from an O beside a vacancy. Beside a charged defect that was alone, with no free carriers, the shifts would be roughly 0.2 eV higher for each positive charge and lower for each negative one, which can be 100% of them, and that isn't added. The few drawn atoms leave the zero of the shifts with a hole unsure by about 0.04 eV, or 8% of a shift of 0.5 eV. In five defects' cells, a cutoff of 600 eV or four k-points moved r²SCAN's shifts by at most 0.01 eV, or 2% of their mean size. Between gases, such shifts were within about 5% of those of PySCF with all electrons, though each metal had only two or three gases. No larger cell was tried, and no second code has repeated a film.", "lab_check": "Against hydroxyls' measured O 1s shifts in eight crystalline hydroxides and oxyhydroxides, r²SCAN's were 14% (0.16 eV) off on average, mostly too small, which passes our bar of 25%. LAK's and HSE06's were 12% off. In amorphous InGaZnO₄, ZnGa₂O₄ and ZnAl₂O₄, seven separations of O 1s from a metal's line, less the same in that metal's own oxide, were 92% (0.23 eV) off in r²SCAN, which misses that bar, though the sources themselves scatter by 0.1 to 0.3 eV. The shifts of metal–metal bonds in GaSe and InSe had the right sign and were 33% too small, but are too few for a test. No shift at a vacancy or a hydride was checked.", "series": "XPS shifts: single H atoms in oxygen vacancies in amorphous In–Ga–Zn oxide (In:Ga:Zn = 2:3:1)", "cell": {"name": "cell 2, site 93, from a later search", "atoms_with_no_defect": "In24 Ga36 Zn12 O102", "side_Å": 12.98, "film's_density_g/cm³": 5.81}, "charge": "−1", "hydrogen_is": "H on metal", "metals_about_the_vacant_site_in_the_perfect_film": "InGa2", "atoms_within_4_Å_of_the_defect_or_described_below,_by_their_numbers_in_this_cell,_xyz_in_Å": "the vacant site: 1.15 1.37 -0.90; H 173: 0.00 0.00 0.00; In 9: 0.73 2.73 -1.19; Ga 47: 0.88 0.92 1.04; Zn 66: -0.30 -1.62 -0.50; O 110: -1.43 0.08 -2.09; O 90: 0.84 1.66 -3.41; Ga 49: 0.22 0.00 -2.88; O 86: -0.60 2.27 1.07; O 158: 2.39 -0.30 1.00; O 130: 1.00 -1.40 -2.03; O 141: 0.16 0.25 2.68; O 120: -2.34 -0.69 1.21; O 76: 0.48 -2.51 1.09; O 93: 2.20 2.15 1.79; Ga 36: 0.36 -1.58 2.61; O 118: -1.31 3.19 -1.76; In 18: -1.77 1.21 2.47; O 98: 4.44 1.41 -0.48; O 164: 0.95 4.61 0.14; Ga 40: -2.32 1.66 -1.89; O 89: -1.80 -2.78 -0.91; Ga 26: 3.82 0.87 1.20; In 17: 2.64 2.71 -3.76; O 138: 2.94 4.13 -2.20; Zn 61: 4.23 3.15 -1.06; Zn 60: 2.33 4.03 1.40; O 171: 3.89 -1.14 -1.37; Ga 27: -3.79 -0.11 0.23; O 94: -3.54 1.56 -0.49; Ga 53: 3.48 -1.74 0.40", "about_this_form": ["In r²SCAN this form's highest filled level lies over the conduction edge or within 0.3 eV of it, so in a larger cell the band may take its electrons.", "Its H is bonded as at charge +1, and metals nearby trap the two further electrons. Except in Ga-rich films with no In, such forms nearly always lie over their site's form at +1 in HSE06, even with the Fermi level at the conduction edge."], "atoms": [{"line": "O 1s of atom 138", "is": "the most changed O within 4 Å", "neighbours_(and_how_many_O_each_metal_has)": "Ga at 1.93 Å (5 O), Zn at 1.98 Å (4 O), In at 2.14 Å (6 O)", "from_the_defect_Å": 3.54, "in_the_perfect_film": "Zn at 2.00 Å (4 O), Ga at 2.05 Å (5 O), In at 2.15 Å (6 O), In at 2.32 Å (6 O)", "moved_from_there_Å": 0.2, "initial-state_shift_in_r²SCAN_eV": 0.12, "of_which_the_change_from_the_perfect_film_eV": -0.43, "shift_with_the_hole_eV": {"r²SCAN": -0.22, "LAK": -0.23, "HSE06": -0.25}}, {"line": "Ga 2p of atom 47", "is": "the nearest metal to an H on metal", "neighbours": "O at 1.91, 1.94, 1.95 and 2.01 Å; H at 1.65 Å; nearest metal In at 2.87 Å", "from_the_defect_Å": 1.65, "in_the_perfect_film": "O at 1.85, 1.90, 1.92, 1.96 and 2.02 Å; nearest metal Ga at 2.90 Å", "moved_from_there_Å": 0.23, "initial-state_shift_in_r²SCAN_eV": -0.21, "of_which_the_change_from_the_perfect_film_eV": 0.26, "shift_with_the_hole_eV": {"r²SCAN": -0.64, "LAK": -0.71, "HSE06": -0.68}}, {"line": "In 3d of atom 9", "is": "a metal with a share of the trapped electrons", "neighbours": "O at 2.17, 2.31 and 2.47 Å; nearest metal Ga at 2.87 Å", "from_the_defect_Å": 1.45, "in_the_perfect_film": "O at 2.09, 2.10, 2.17, 2.22, 2.32 and 2.36 Å; nearest metal In at 3.09 Å", "moved_from_there_Å": 0.7, "s_electrons_gained_in_r²SCAN": 0.35, "initial-state_shift_in_r²SCAN_eV": 0.04, "of_which_the_change_from_the_perfect_film_eV": 0.01, "shift_with_the_hole_eV": {"r²SCAN": -0.74, "LAK": -0.7, "HSE06": -0.8}}], "other_atoms_within_4_Å": {"columns": "the atom (and its neighbours), its distance from the defect in Å, its initial-state shift in r²SCAN, and the change in that from the perfect film, in eV", "rows": ["Zn 66 (3 O and 1 H, was 4 O) 1.72 -0.39 -0.08", "O 110 (Ga2, was Ga2Zn) 2.53 -0.57 0.00", "O 90 (In3Ga) 2.54 -0.13 -0.18", "Ga 49 (4 O, was 5 O) 2.58 -0.37 0.08", "O 86 (In2Ga) 2.58 -0.47 0.20", "O 158 (Ga3) 2.61 -0.63 0.09", "O 130 (Ga2Zn) 2.66 -0.38 0.18", "O 141 (InGa2) 2.70 -0.16 0.01", "O 120 (InGa2) 2.72 0.14 0.00", "O 76 (InGaZn) 2.78 -0.36 -0.09", "O 93 (Ga2Zn2) 3.00 0.10 0.00", "Ga 36 (4 O) 3.07 -0.03 0.06", "O 118 (In2Ga) 3.18 -0.14 -0.14", "In 18 (6 O) 3.27 0.03 0.07", "O 98 (Ga2Zn) 3.32 -0.36 -0.01", "O 164 (In3Zn) 3.41 0.18 -0.38", "Ga 40 (4 O) 3.43 -0.27 -0.04", "O 89 (InGaZn) 3.43 -0.58 -0.02", "Ga 26 (5 O) 3.44 -0.34 0.00", "In 17 (6 O) 3.50 0.04 0.10", "Zn 61 (4 O) 3.56 -0.12 -0.03", "Zn 60 (4 O) 3.71 0.26 -0.02", "O 171 (Ga3) 3.74 -0.88 -0.05", "Ga 27 (4 O) 3.80 0.23 0.04", "O 94 (Ga2Zn) 3.90 -0.14 -0.01", "Ga 53 (5 O) 3.91 -0.30 0.02"]}, "initial-state_shifts_in_r²SCAN_of_the_cell's_101_O": {"mean_change_from_the_perfect_film_of_the_16_within_4_Å_eV": -0.05, "greatest_eV": {"here": 0.96, "at_the_same_sites_in_the_perfect_film": 1.0}, "number_over_+0.8_eV": {"here": 1, "at_the_same_sites_in_the_perfect_film": 1}}, "rough_addition_to_the_shifts_beside_the_defect_if_it_were_alone,_with_no_background_or_free_carriers,_as_a_point_charge_in_the_film's_calculated_static_permittivity_eV": -0.2, "mean_seconds_for_one_hole_on_16_vCPUs,_with_the_last_two_starting_from_r²SCAN's_orbitals": {"the start in PBEsol": 274, "r²SCAN": 420, "LAK": 559, "HSE06": 3193}, "run_times": ["r²SCAN ground state, with core levels and field gradients, in VASP, 2 runs (174 atoms): 697 to 869 s each on 16 vCPUs (AMD EPYC).", "single points with a core hole in r²SCAN, then LAK, then HSE06, in VASP, 3 runs (174 atoms): 4,097 to 4,746 s each on 16 vCPUs (AMD EPYC).", "LAK ground state, with core levels and field gradients, in VASP (174 atoms): 823 s on 16 vCPUs (AMD EPYC).", "HSE06 ground state, with core levels and field gradients, in VASP (174 atoms): 3,532 s on 16 vCPUs (AMD EPYC)."]}